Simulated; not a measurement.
{"formula": "C9H7BrO2", "space_group": "P1", "property": "orbital make-up of the electronic states", "method": {"name": "r²SCAN+rVV10, with Löwdin's projections of the states", "program": "our DFT code", "known_error": "In our tests on 61 crystals, our DFT code and VASP agreed within 0.05 eV on a centre and 1 point on a share nine times in ten, but another choice of orbitals often changes a share by 10 to 60% of itself, and typically moves a centre by 0.1 eV, or by 0.3 for an early metal's d and 0.7 for a metal's p."}, "notes": ["Our DFT code projects the states on free atoms' orbitals, made orthogonal by Löwdin's method, and our own script averages over energy, so counts and shares are approximate.", "A shell's centre is the mean energy of the middle 80% of its filled states, over all its element's atoms, and its marks are the means around their 10% and 90% points. Its count includes its share of the bonds, so a formally empty shell has one too.", "What a shell has below the lowest energy that is counted, as in the 2s bands of N, O and F, is left out, so its count can be short.", "Energies are from the valence-band top, and states are counted down to −12 eV. A shell may have gaps between its marks, so its centre is a mean and needn't be a level. Weight in a distant band can pull a mark far out, and the centre too.", "The shares of the highest filled and the lowest empty state are means over any states that are degenerate with them. Those within 0.3 eV can differ, since a flatter band nearby can outweigh that state.", "The rest of the states lies in shells that aren't named, such as most elements' outer s, or in no orbital, as between the atoms.", "These states are calculated without spin–orbit coupling, which would split Br 4p.", "The remaining notes are on the crystal's structure and ground state.", "In a crystal of molecules, the gap in r²SCAN+rVV10 was typically 35 to 45% narrower than by G₀W₀ in our tests."], "structure": {"cell": {"a": 6.141, "b": 6.65, "c": 9.282, "alpha": 95.5, "beta": 93.64, "gamma": 91.13}, "sites": [["C", "1a", 0, 0, 0], ["C", "1a", 0.0005, 0.2182, 0.0445], ["C", "1a", 0.0131, 0.8507, 0.0877], ["C", "1a", 0.0443, 0.8785, 0.2499], ["C", "1a", 0.2024, 0.2198, 0.2836], ["C", "1a", 0.227, 0.0271, 0.3066], ["C", "1a", 0.2258, 0.3632, 0.6554], ["C", "1a", 0.2763, 0.566, 0.6066], ["C", "1a", 0.43, 0.262, 0.7172], ["C", "1a", 0.4799, 0.3234, 0.8785], ["C", "1a", 0.4942, 0.5422, 0.922], ["C", "1a", 0.496, 0.6613, 0.6716], ["C", "1a", 0.4964, 0.691, 0.8337], ["C", "1a", 0.6266, 0.3175, 0.6377], ["C", "1a", 0.6582, 0.5097, 0.6143], ["C", "1a", 0.7964, 0.1811, 0.2712], ["C", "1a", 0.8434, 0.9755, 0.3173], ["C", "1a", 0.9925, 0.2789, 0.2065], ["H", "1a", 0.0036, 0.6952, 0.0391], ["H", "1a", 0.0674, 0.7336, 0.2926], ["H", "1a", 0.1022, 0.3806, 0.7354], ["H", "1a", 0.1532, 0.2675, 0.5619], ["H", "1a", 0.3268, 0.3355, 0.3167], ["H", "1a", 0.3674, 0.9714, 0.3661], ["H", "1a", 0.4016, 0.0991, 0.7075], ["H", "1a", 0.4993, 0.8468, 0.8817], ["H", "1a", 0.5195, 0.8058, 0.6282], ["H", "1a", 0.6536, 0.1675, 0.1935], ["H", "1a", 0.7365, 0.199, 0.6046], ["H", "1a", 0.7501, 0.2773, 0.3657], ["H", "1a", 0.7893, 0.5649, 0.5542], ["H", "1a", 0.9763, 0.4422, 0.2171], ["O", "1a", 0.0054, 0.3459, 0.9587], ["O", "1a", 0.1628, 0.6473, 0.519], ["O", "1a", 0.5044, 0.1967, 0.9644], ["O", "1a", 0.7414, 0.8935, 0.4038], ["Br", "1a", 0.5158, 0.616, 0.1264], ["Br", "1a", 0.9824, 0.9273, 0.7954]], "relaxed_in": "r²SCAN+rVV10", "starting_structure": "a measured one from the Crystallography Open Database"}, "values": {"filled_shells": {"C 2p": {"electrons_per_atom": 2.7, "centre_eV": -5.13, "lower_mark_eV": -9.4, "upper_mark_eV": -1.2}, "H 1s": {"electrons_per_atom": 0.7, "centre_eV": -5.58, "lower_mark_eV": -9.8, "upper_mark_eV": -2.9}, "O 2p": {"electrons_per_atom": 4.6, "centre_eV": -3.65, "lower_mark_eV": -6.9, "upper_mark_eV": -0.4}, "Br 4p": {"electrons_per_atom": 5.0, "centre_eV": -2.26, "lower_mark_eV": -5.5, "upper_mark_eV": -0.7}}, "shares_within_0.3_eV_of_the_valence_band_top_percent": {"O 2p": 47, "C 2p": 43, "Br 4p": 6, "H 1s": 1, "the rest": 3}, "shares_within_0.3_eV_of_the_conduction_band_bottom_percent": {"C 2p": 74, "O 2p": 18, "Br 4p": 2, "H 1s": 1, "the rest": 5}, "shares_of_the_highest_filled_state_percent": {"O 2p": 49, "C 2p": 43, "Br 4p": 4, "H 1s": 1, "the rest": 3}, "shares_of_the_lowest_empty_state_percent": {"C 2p": 76, "O 2p": 17, "H 1s": 1, "the rest": 5}}, "ground_state": {"method": "r²SCAN+rVV10", "program": "our DFT code", "energy_above_hull_meV_per_atom": 306, "magnetic_order": "none"}, "run_times": {"this_property": ["Our DFT code, r²SCAN+rVV10 single point with density of states (38 atoms, 48 k-points, 486-point k-mesh for the density of states): 4.8 min on 16 vCPUs (Intel Xeon)."]}}